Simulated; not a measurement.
{"formula": "SrRuSn2", "space_group": "P2_1/m", "property": "Bader charges", "method": {"name": "r²SCAN, with Bader's analysis of the density", "program": "our DFT code", "known_error": "In our tests on over 100 crystals, our DFT code's and VASP's mean charges of an element differed by 0.01 e in the median, and by about 0.3 e at most, in perchlorates, where our DFT code's match a calculation with all the electrons."}, "notes": ["Sites are numbered by element in the order of the structure's list, and are given only where an element's atoms differ by 0.05 e or more.", "A Bader charge is not an oxidation state: in a salt it's usually smaller, and in an alloy it also counts how the atoms share the space.", "Our own script averages the atoms' charges, and gives any maximum of the density on a bond between two like atoms of a non-metal or metalloid to those atoms.", "Electrons between the atoms, as in an electride, count as an atom's unless the density has a maximum there.", "The values leave out spin–orbit coupling."], "structure": {"cell": {"a": 4.988, "b": 4.77, "c": 9.051, "beta": 105.22}, "sites": [["Sr", "2e", 0.0845, 0.25, 0.2072], ["Ru", "2e", 0.2286, 0.25, 0.6043], ["Sn", "2e", 0.4502, 0.25, 0.8962], ["Sn", "2e", 0.6905, 0.25, 0.4977]], "relaxed_in": "r²SCAN", "starting_structure": "a calculated one from the Alexandria database"}, "values": {"mean_charges_e": {"Sr": 1.39, "Ru": -0.9, "Sn": -0.24}, "charges_of_unlike_sites_e": {"Sn1": -0.63, "Sn2": 0.15}, "mean_basin_volumes_Å3": {"Sr": 20.6, "Ru": 23.7, "Sn": 29.8}}, "ground_state": {"method": "r²SCAN", "program": "our DFT code", "energy_above_hull_meV_per_atom": 50, "magnetic_order": "none"}, "run_times": {"this_property": ["Our DFT code, r²SCAN single point with Bader charges (8 atoms, 480 k-points): 17 s on 16 vCPUs (AMD EPYC)."]}}